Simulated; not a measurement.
{"formula": "CoSi2", "space_group": "Fm-3m", "property": "relaxed structure and ground state", "method": {"name": "r²SCAN", "program": "dft", "in_general": "The crystal is relaxed with density functional theory in a plane-wave PAW code, using r²SCAN, a meta-GGA functional, with spin. DFT starts from a learned potential's guess (PET-MAD or PET-OMat) where that lies near the starting structure, and from the starting structure too where the guess goes far. A few collinear magnetic orders are tried wherever a moment survives, and the relaxation keeps the starting symmetry unless such an order lowers it. All this is at 0 K, for perfectly ordered crystals, without zero-point energy, spin–orbit coupling, a Hubbard U or long-range dispersion forces.", "caveats": ["r²SCAN puts the magnetic metals Cr, Fe and Co too low in energy beside many of their compounds, so one that has been made can seem unstable, most of all where that element is among its competing phases. In our tests, the formation energies of CoSb, Co₂P, Zr₂Co, HfCo₂, FeGe, FeSi and Cr₃Si lay about 0.1 to 0.2 eV per atom above measured ones, but those of Pt's alloys with Cr or Fe (CrPt₃, FePt, FePt₃ and Fe₃Pt) lay about as far below."]}, "notes": ["r²SCAN puts the magnetic metals Cr, Fe and Co too low in energy beside many of their compounds, so one that has been made can seem unstable, most of all where that element is among its competing phases. In our tests, the formation energies of CoSb, Co₂P, Zr₂Co, HfCo₂, FeGe, FeSi and Cr₃Si lay about 0.1 to 0.2 eV per atom above measured ones, but those of Pt's alloys with Cr or Fe (CrPt₃, FePt, FePt₃ and Fe₃Pt) lay about as far below."], "structure": {"cell": {"a": 5.315}, "sites": [["Co", "4a", 0, 0, 0], ["Si", "8c", 0.25, 0.25, 0.25]], "relaxed_in": "r²SCAN", "starting_structure": "a measured one from the Crystallography Open Database", "before_relaxation": {"space_group": "Fm-3m", "cell": {"a": 5.365}, "sites": [["Co", "4a", 0, 0, 0], ["Si", "8c", 0.25, 0.25, 0.25]]}}, "values": {"volume_Å3_per_atom": 12.51, "density_g_per_cm3": 5.09, "formation_energy_eV_per_atom": -0.401, "cohesive_energy_eV_per_atom": 5.09, "band_gap_eV": 0.0, "magnetic_order": "none"}, "measured": ["Measured at an unlisted temperature: a = 5.365 Å (Comptes Rendus Hebdomadaires des Seances de l'Academie des Sciences 231, 626, 1950; COD 1008148). The relaxed volume is 2.8% smaller."], "notes_on_the_results": {"notes": ["Relaxed CoSi₂: space group Fm-3m, 3 atoms in the primitive cell, 12.51 Å³ per atom, 5.09 g/cm³", "Neighbours: Co has 8 Si at 2.30 Å [cube]. Si has 4 Co at 2.30 Å and 6 Si at 2.66 Å. The shortest Co–Co distance is 3.76 Å.", "Formation energy: −0.401 eV per atom, from ferromagnetic fcc Co (space group Fm-3m, lower in r²SCAN than its usual form) and Si (space group Fd-3m).", "Cohesive energy: 5.09 eV per atom, from free atoms. The elements' own are Co 4.73, Si 4.67. The calculated values leave out spin–orbit coupling.", "Magnetism: no moments. No lower state came from starting with parallel spins.", "Band gap (r²SCAN): none, so it is a metal. The density of states at the Fermi level, averaged over about 0.1 eV, is 0.32 per eV per atom."]}, "run_times": {"this_calculation": ["r²SCAN single point, 4 runs (3 atoms): from 2 s (1,024 k-points, light settings) to 8 s (6×6×6 k-mesh, spin-polarised) on 4 vCPUs, summing to 18 s.", "r²SCAN relaxation, 2 runs (3 atoms): 9 s (18×18×18 k-mesh, 3 steps) and 13 s (1,024 k-points, 4 steps) on 4 vCPUs.", "r²SCAN single point with band energies (3 atoms, 11×11×11 k-mesh, bands at 182 k-points): 3 s on 4 vCPUs (AMD EPYC).", "Together these used 2.9 vCPU-minutes."]}}